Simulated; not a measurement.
{"formula": "Ca4Ir", "space_group": "I4_1/amd", "property": "plasma frequency and Fermi velocity", "method": {"name": "r²SCAN", "program": "The DFT code and BoltzTraP2 26.3.1", "known_error": "In our tests on 28 metals, its plasma frequencies missed the measured ones by 13% in the median and were mostly too high, most of all in the magnets Fe and FeSn, at 1.7 and 2.6 times the measured."}, "notes": ["BoltzTraP2 interpolated the bands from 163 irreducible k-points. The sums over the Fermi surface are at 300 K, without spin–orbit coupling. The plasma frequency is Drude's, unscreened. All electrons are taken to have one mean free path λ, which isn't calculated. Correlations that make electrons heavier are left out."], "structure": {"origin_choice": 2, "cell": {"a": 9.048, "c": 8.205}, "sites": [["Ca", "16h", 0, 0.0531, 0.1914], ["Ir", "4a", 0, 0.75, 0.125]], "relaxed_in": "r²SCAN", "starting_structure": "a calculated one, made by putting other elements into a structure from the Materials Project or the Crystallography Open Database and relaxing it with the learned potential PET-OMat"}, "values": {"plasma_frequency_eV": 2.78, "rms_fermi_velocity_1e5_m_per_s": 4.47, "resistivity_times_mean_free_path_1e-16_ohm_m2": 29.4, "lowest_plasma_frequency_eV": 2.57, "highest_plasma_frequency_eV": 3.15, "resistivity_times_mean_free_path_along_best_axis_1e-16_ohm_m2": 22.4, "resistivity_times_mean_free_path_along_worst_axis_1e-16_ohm_m2": 34.7}, "ground_state": {"method": "r²SCAN", "program": "dft", "energy_above_hull_meV_per_atom": 0, "magnetic_order": "none"}, "notes_on_the_results": {"notes": ["The plasma frequency is 2.57 eV in the ab plane and 3.15 along c, with a root mean square of 2.78. On their own k-mesh, these sums have 0.50 states per eV and atom at the Fermi level.", "The resistivity times λ is 34.7 × 10⁻¹⁶ Ω m² in the ab plane and 22.4 along c, with a harmonic mean of 29.4."]}, "run_times": {"this_property": ["r²SCAN single point with band energies (10 atoms, 5×5×5 k-mesh, bands at 30 k-points): 16 s on 4 vCPUs (AMD EPYC).", "r²SCAN single point with band energies, 4 runs (10 atoms, 5×5×5 k-mesh): from 9 s (bands at 75 k-points) to 18 s (bands at 320 k-points) on 16 vCPUs (AMD EPYC), summing to 54 s.", "BoltzTraP2, band interpolation and Boltzmann transport, 3 runs (10 atoms, 7 bands): from 4 s (30 irreducible k-points) to 4 s (163 irreducible k-points) on 4 vCPUs (AMD EPYC), summing to 12 s.", "Together these used 16 vCPU-minutes."]}}